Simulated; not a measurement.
{"formula": "YCu3Au2", "space_group": "P6/mmm", "property": "orbital make-up of the electronic states", "method": {"name": "r²SCAN, with Löwdin's projections of the states", "program": "our DFT code", "known_error": "In our tests on 61 crystals, our DFT code and VASP agreed within 0.05 eV on a centre and 1 point on a share nine times in ten, but another choice of orbitals often changes a share by 10 to 60% of itself, and typically moves a centre by 0.1 eV, or by 0.3 for an early metal's d and 0.7 for a metal's p."}, "notes": ["Our DFT code projects the states on free atoms' orbitals, made orthogonal by Löwdin's method, and our own script averages over energy, so counts and shares are approximate.", "A shell's centre is the mean energy of the middle 80% of its filled states, over all its element's atoms, and its marks are the means around their 10% and 90% points. Its count includes its share of the bonds, so a formally empty shell has one too.", "Energies are from the Fermi level, and states are counted down to −12 eV, or −17 for Y 4d. A shell may have gaps between its marks, so its centre is a mean and needn't be a level. Weight in a distant band can pull a mark far out, and the centre too.", "Densities of states are of both spins, and are converged to about 5%, except beside narrow peaks and in dips. Those at the Fermi level are averaged over about 0.1 eV, so beside a steep edge they take in its tail.", "The d shell of Y is wide enough to take in part of the neighbours' states, so its weight in the filled states and at the Fermi level can be too high.", "These states are calculated without spin–orbit coupling, which would split Au 5d."], "caution": "Some of these results are doubtful; see the notes after them.", "values": {"filled_shells": {"Y 4d": {"electrons_per_atom": 2.1, "centre_eV": -3.06, "lower_mark_eV": -6.6, "upper_mark_eV": -0.3}, "Cu 3d": {"electrons_per_atom": 9.8, "centre_eV": -2.79, "lower_mark_eV": -4.2, "upper_mark_eV": -1.9}, "Au 5d": {"electrons_per_atom": 9.6, "centre_eV": -5.35, "lower_mark_eV": -6.5, "upper_mark_eV": -3.0}}, "states_at_the_fermi_level_per_eV_per_atom": 0.39, "mean_states_per_eV_per_atom_in_ranges_from_the_fermi_level": {"−1.5 to 0 eV": 0.37, "−0.3 to 0 eV": 0.45, "0 to 0.3 eV": 0.4, "0 to 1.5 eV": 0.42}, "shares_at_the_fermi_level_percent": {"Y 4d": 29, "Cu 3d": 17, "Au 5d": 6, "the rest": 47}, "states_at_the_fermi_level_per_eV_per_atom_of_its_element": {"Y 4d": 0.68, "Cu 3d": 0.13, "Au 5d": 0.071}}, "structure": {"cell": {"a": 5.188, "c": 4.325}, "sites": [["Y", "1a", 0, 0, 0], ["Cu", "3g", 0.5, 0, 0.5], ["Au", "2c", "1/3", "2/3", 0]], "relaxed_in": "r²SCAN", "starting_structure": "a calculated one from the Alexandria database"}, "ground_state": {"method": "r²SCAN", "program": "our DFT code", "energy_above_hull_meV_per_atom": 84, "magnetic_order": "none"}, "notes_on_the_results": {"notes": ["Within 1.5 eV of the Fermi level the density of states, per eV and atom and averaged over about 0.1 eV, is highest (0.67) at +0.60 eV. It stays above half of that from −0.68 to +1.03 eV. Within 1.5 eV of the Fermi level it is lowest (0.26) at +1.20 eV.", "The rest of the states lies in shells that aren't named, such as most elements' outer s, or in no orbital, as between the atoms. At the Fermi level it is so large that the named shells are a poor description. Most metals' empty p shells aren't projected on, so their neighbours' counts and shares take in part of that weight."]}, "run_times": {"this_property": ["Our DFT code, r²SCAN single point with density of states (6 atoms, 8×8×8 k-mesh, 15×15×15 k-mesh for the density of states): 30 s on 4 vCPUs (AMD EPYC)."]}}